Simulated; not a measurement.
{"formula": "Yb2CdS4", "space_group": "Fd-3m", "property": "formation and cohesive energy", "units": {"formation energy": "eV per atom", "cohesive energy": "eV per atom"}, "notes": ["These energies are for 0 K, without zero-point motion, and without spin–orbit coupling unless their method names it.", "The starting structure is a calculated one from the Materials Project, with 14 atoms in the primitive cell.", "Each ground state has the lowest of a few collinear magnetic orders, which needn't be the real crystal's.", "A method without structure_from relaxed the crystal itself. Its time sums all of its runs on this crystal, with any search of magnetic orders. A method with structure_from starts from that ground state, whose runs its time leaves out, and so does one with relaxed_again_from, which then relaxes the crystal by its own method. Runs on elements and free atoms, which many crystals share, are mostly left out too. Machines differ, so like runs' times can differ severalfold. K-points are counted before symmetry."], "notes_on_several_methods": [{"methods": ["LDA", "BLYP", "PBE", "PBEsol", "revPBE", "RPBE", "BEEF-vdW", "optB86b-vdW", "optB88-vdW", "PBE+D3", "rev-vdW-DF2", "revPBE+D3", "rVV10", "vdW-DF-cx", "vdW-DF2", "vdW-DF3-opt2", "OFR2", "revTPSS", "r²SCAN", "r²SCAN+D3", "r²SCAN+D4", "r²SCAN, corrected for spin–orbit coupling"], "note": "The ground state's runs didn't search the filling of the open d or f shell, so a state of lower energy, perhaps with a gap, may have been missed."}, {"methods": ["r²SCAN", "r²SCAN+D3", "r²SCAN+D4", "r²SCAN, corrected for spin–orbit coupling"], "note": "r²SCAN binds trivalent Yb too weakly, by about 0.6 eV for each Yb atom beyond its usual error, and a compound of divalent Yb too weakly as well, in our tests against measurement. It also puts Yb's filled 4f levels too high, which narrows the gap of a compound of divalent Yb or closes it."}], "calculated": {"the local density approximation": [{"method": "LDA", "program": "our DFT code", "notes": ["Its PAW files were made for PBE, and in tests two programs' LDA formation energies typically differed by 0.01 eV per atom, and by 0.02 in oxides."], "values": {"formation energy": -1.422}, "magnetic_order": "ferromagnetic, undecided", "vCPU_hours": 3.6, "longest_run": "Our DFT code, LDA single point (14 atoms, 4×4×4 k-mesh, spin-polarised, light settings): 7.4 min on 4 vCPUs (Intel Xeon)"}], "GGAs": [{"method": "BLYP", "program": "our DFT code", "values": {"formation energy": -1.432}, "magnetic_order": "antiferromagnetic", "vCPU_hours": 3.1, "longest_run": "Our DFT code, BLYP single point with band energies (28 atoms, 108 k-points, bands at 39 k-points, spin-polarised): 5.1 min on 16 vCPUs (Intel Xeon)"}, {"method": "PBE", "program": "VASP 6.6.1", "values": {"formation energy": -1.362}, "magnetic_order": "antiferromagnetic, undecided"}, {"method": "PBE", "program": "our DFT code", "values": {"formation energy": -1.362}, "magnetic_order": "antiferromagnetic, undecided", "vCPU_hours": 3.7, "longest_run": "Our DFT code, PBE single point with band energies (28 atoms, 216 k-points, bands at 58 k-points, spin-polarised): 4.2 min on 16 vCPUs (AMD EPYC)"}, {"method": "PBEsol", "program": "our DFT code", "values": {"formation energy": -1.389}, "magnetic_order": "antiferromagnetic, undecided", "vCPU_hours": 4.9, "longest_run": "Our DFT code, PBEsol single point with band energies (28 atoms, 216 k-points, bands at 42 k-points, spin-polarised): 6.3 min on 16 vCPUs (AMD EPYC)"}, {"method": "PBEsol", "program": "VASP 6.6.1", "values": {"formation energy": -1.39}, "magnetic_order": "antiferromagnetic, undecided"}, {"method": "revPBE", "program": "our DFT code", "values": {"formation energy": -1.302}, "magnetic_order": "antiferromagnetic, undecided", "vCPU_hours": 4.0, "longest_run": "Our DFT code, revPBE single point with band energies (28 atoms, 216 k-points, bands at 58 k-points, spin-polarised): 5.2 min on 16 vCPUs (Intel Xeon)"}, {"method": "RPBE", "program": "our DFT code", "values": {"formation energy": -1.295}, "magnetic_order": "antiferromagnetic, undecided", "vCPU_hours": 2.9, "longest_run": "Our DFT code, RPBE single point with band energies (28 atoms, 108 k-points, bands at 39 k-points, spin-polarised): 4.8 min on 16 vCPUs (Intel Xeon)"}], "GGAs with dispersion forces": [{"method": "BEEF-vdW", "program": "VASP 6.6.1", "values": {"formation energy": -1.361}, "magnetic_order": "antiferromagnetic, undecided"}, {"method": "optB86b-vdW", "program": "VASP 6.6.1", "values": {"formation energy": -1.437}, "magnetic_order": "antiferromagnetic, undecided"}, {"method": "optB88-vdW", "program": "VASP 6.6.1", "values": {"formation energy": -1.481}, "magnetic_order": "antiferromagnetic, undecided"}, {"method": "PBE+D3", "program": "our DFT code", "values": {"formation energy": -1.415}, "magnetic_order": "antiferromagnetic, undecided", "vCPU_hours": 4.3, "longest_run": "Our DFT code, PBE+D3 single point (28 atoms, 216 k-points, spin-polarised): 6.2 min on 16 vCPUs (Intel Xeon)"}, {"method": "rev-vdW-DF2", "program": "VASP 6.6.1", "values": {"formation energy": -1.433}, "magnetic_order": "antiferromagnetic, undecided"}, {"method": "revPBE+D3", "program": "our DFT code", "values": {"formation energy": -1.427}, "magnetic_order": "antiferromagnetic", "vCPU_hours": 4.1, "longest_run": "Our DFT code, revPBE+D3 single point (28 atoms, 216 k-points, spin-polarised): 5.2 min on 16 vCPUs (Intel Xeon)"}, {"method": "rVV10", "program": "VASP 6.6.1", "values": {"formation energy": -1.444}, "magnetic_order": "antiferromagnetic, undecided"}, {"method": "vdW-DF-cx", "program": "VASP 6.6.1", "values": {"formation energy": -1.422}, "magnetic_order": "antiferromagnetic, undecided"}, {"method": "vdW-DF2", "program": "VASP 6.6.1", "values": {"formation energy": -1.509}, "magnetic_order": "antiferromagnetic, undecided"}, {"method": "vdW-DF3-opt2", "program": "VASP 6.6.1", "values": {"formation energy": -1.435}, "magnetic_order": "antiferromagnetic, undecided"}], "meta-GGAs": [{"method": "OFR2", "program": "VASP 6.6.1", "notes": ["In our tests this functional took one or more elements, which it isn't run on, to energies that seem too low by over 0.1 eV per atom. A compound could do the same."], "values": {"formation energy": -1.518}, "magnetic_order": "antiferromagnetic"}, {"method": "revTPSS", "program": "VASP 6.6.1", "notes": ["In our tests this functional took one or more elements, which it isn't run on, to energies that seem too low by over 0.1 eV per atom. A compound could do the same."], "values": {"formation energy": -1.45}, "magnetic_order": "ferromagnetic, undecided"}, {"method": "r²SCAN", "program": "our DFT code", "values": {"formation energy": -1.681, "cohesive energy": 4.1}, "magnetic_order": "antiferromagnetic, undecided", "vCPU_hours": 9.5, "longest_run": "Our DFT code, r²SCAN single point (14 atoms, 4×4×4 k-mesh, spin-polarised, light settings): 8.4 min on 4 vCPUs (AMD EPYC)"}, {"method": "r²SCAN+D3", "program": "our DFT code", "values": {"formation energy": -1.701}, "magnetic_order": "antiferromagnetic, undecided", "vCPU_hours": 26, "longest_run": "Our DFT code, r²SCAN+D3 relaxation (28 atoms, 64 k-points, spin-polarised, 6 steps): 19 min on 16 vCPUs (Intel Xeon)"}, {"method": "r²SCAN+D4", "program": "our DFT code", "values": {"formation energy": -1.7}, "magnetic_order": "antiferromagnetic, undecided", "vCPU_hours": 29, "longest_run": "Our DFT code, r²SCAN+D4 relaxation (28 atoms, 150 k-points, spin-polarised, 5 steps): 27 min on 16 vCPUs (Intel Xeon)"}, {"method": "r²SCAN, corrected for spin–orbit coupling", "program": "our DFT code", "structure_from": "r²SCAN", "spin_orbit_shift_from": {"formation energy": "r²SCAN+SOC in our DFT code"}, "values": {"formation energy": -1.71}, "vCPU_hours": 4.1, "longest_run": "Our DFT code, r²SCAN+SOC single point with density of states (14 atoms, 75 k-points, 600-point k-mesh for the density of states): 15 min on 16 vCPUs (AMD EPYC)"}], "hybrid functionals": [{"method": "B3LYP", "program": "our DFT code", "values": {"formation energy": -1.646}, "magnetic_order": "antiferromagnetic, undecided", "vCPU_hours": 82, "longest_run": "Our DFT code, B3LYP relaxation (14 atoms, 4×4×4 k-mesh, spin-polarised, 5 steps): 36 min on 32 vCPUs (AMD EPYC)"}, {"method": "HSE06", "program": "our DFT code", "values": {"formation energy": -1.651}, "magnetic_order": "antiferromagnetic, undecided", "vCPU_hours": 66, "longest_run": "Our DFT code, HSE06 relaxation (28 atoms, 8 k-points, spin-polarised, 6 steps): 35 min on 32 vCPUs (AMD EPYC)"}, {"method": "HSE06+D3", "program": "our DFT code", "values": {"formation energy": -1.735}, "magnetic_order": "antiferromagnetic, undecided", "vCPU_hours": 81, "longest_run": "Our DFT code, HSE06+D3 relaxation (14 atoms, 3×3×3 k-mesh, spin-polarised, 6 steps): 44 min on 16 vCPUs (Intel Xeon)"}, {"method": "HSEsol", "program": "our DFT code", "values": {"formation energy": -1.67}, "magnetic_order": "antiferromagnetic, undecided", "vCPU_hours": 78, "longest_run": "Our DFT code, HSEsol relaxation (28 atoms, 8 k-points, spin-polarised, 6 steps): 32 min on 32 vCPUs (AMD EPYC)"}, {"method": "PBE0", "program": "our DFT code", "values": {"formation energy": -1.671}, "magnetic_order": "antiferromagnetic, undecided", "vCPU_hours": 80, "longest_run": "Our DFT code, PBE0 single point with band energies (14 atoms, 75 k-points, bands at 3 k-points, spin-polarised): 40 min on 16 vCPUs (Intel Xeon)"}, {"method": "r²SCAN0", "program": "our DFT code", "values": {"formation energy": -1.966}, "magnetic_order": "antiferromagnetic, undecided", "vCPU_hours": 99, "longest_run": "Our DFT code, r²SCAN0 single point with band energies (14 atoms, 75 k-points, bands at 3 k-points, spin-polarised): 46 min on 16 vCPUs (Intel Xeon)"}, {"method": "r²SCANh", "program": "our DFT code", "values": {"formation energy": -1.786}, "magnetic_order": "antiferromagnetic, undecided", "vCPU_hours": 156, "longest_run": "Our DFT code, r²SCANh relaxation (28 atoms, 8 k-points, spin-polarised, 4 steps): 1.8 h on 32 vCPUs (Intel Xeon)"}, {"method": "HSE06, corrected for spin–orbit coupling", "program": "our DFT code", "structure_from": "HSE06", "spin_orbit_shift_from": {"formation energy": "r²SCAN+SOC in our DFT code"}, "values": {"formation energy": -1.68}, "vCPU_hours": 3.0, "longest_run": "Our DFT code, r²SCAN+SOC single point with density of states (14 atoms, 75 k-points, 600-point k-mesh for the density of states): 11 min on 16 vCPUs (AMD EPYC)"}]}, "without_a_value": [{"methods": ["r²SCAN+rVV10 in our DFT code", "r²SCAN-L in VASP"], "why": "It gave no result. The electrons settled in another state when the bands were calculated."}, {"methods": ["SCAN in VASP", "LAK in VASP", "r²SCAN in VASP", "MS2 in VASP"], "why": "It gave no result. It was stopped before it finished."}, {"methods": ["AM05 in VASP"], "why": "It ran, and gave no value of this that we count. Its report says: Elemental S couldn't be calculated in AM05, so there is no formation energy."}, {"methods": ["r²SCAN in ABINIT"], "why": "It gave no result. The electrons did not reach self-consistency."}]}